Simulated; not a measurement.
{"formula": "Ag3SbS4", "space_group": "I-42m", "property": "lattice thermal conductivity", "of": {"temperature_K": 300}, "method": {"name": "the phonons' Boltzmann equation with three-phonon, four-phonon and isotope scattering, and wave-like tunnelling between branches, on forces from r²SCAN", "program": "The DFT code, phono3py 4.13 and FourPhonon 1.3, with our own scripts for the force constants", "known_error": "In our tests near 300 K, some in PBEsol, crystals that were too anharmonic for this method or had imaginary modes came out at 0.3 to 4 times the measured value."}, "notes": ["The crystal is taken as perfectly ordered, and any mixing of its elements on one kind of site, as in a solid solution, would usually lower the conductivity, and greatly if their masses differ widely.", "An element's sites are numbered in the order in which the structure lists them.", "Wavevectors q are in the reciprocal axes of the conventional cell.", "The values leave out spin–orbit coupling.", "The remaining notes are on the crystal's structure and ground state.", "r²SCAN puts Cu's and Ag's filled d levels too high, so such a compound's gap is typically 0.6 to 1.1 eV too narrow, and can close."], "caution": "Some of these results are doubtful; see the notes after them.", "values": {"conductivity_W_per_m_K": null}, "structure": {"cell": {"a": 5.813, "c": 11.484}, "sites": [["Ag", "2a", 0, 0, 0], ["Ag", "4d", 0, 0.5, 0.25], ["Sb", "2b", 0, 0, 0.5], ["S", "8i", 0.2356, 0.2356, 0.3796]], "relaxed_in": "r²SCAN", "starting_structure": "a calculated one from the Open Quantum Materials Database"}, "ground_state": {"method": "r²SCAN", "program": "dft", "energy_above_hull_meV_per_atom": 14, "magnetic_order": "none"}, "notes_on_the_results": {"notes": ["The conductivity isn't settled, since at 300 K the calculated widths of its phonons are on average 13.6% of their frequencies, and we trust this perturbation theory only up to 8%. Without four-phonon scattering, whose calculated rates are unsure once they are so high, the mean width would be 8.2%. The fitted force constants give no imaginary phonon.", "The solution itself came to 0.31 W/(m K), as a mean over directions. That and the figures below may be far off, and count as no values. In our tests, crystals that were too anharmonic mostly came out at 0.4 to 0.9 times their measured conductivities, but CuI at 4 times. The force constants were fitted to the forces in 140 randomly displaced supercells, with Born charges found by perturbation theory with r²SCAN.", "By direction, the solution came to 0.30 W/(m K) in the plane of a and b, and 0.34 along c.", "The heat capacity is 1.60 MJ/(m³ K). In displacements as large as classical thermal motion's, the cubic forces are 26% of the harmonic ones. The strongest bonds set that figure, which says little of a loosely held atom. Over all the modes, most of which carry little heat, the phonons' widths are on average 13.6% of their frequencies, and would be 8.2% without four-phonon scattering. Four-phonon collisions make 45% of the scattering of those that carry the heat.", "Half of the heat is carried by phonons below 28 cm⁻¹, and nine tenths below 182, in a spectrum that reaches 361 and whose widest gap runs from 254 to 319. Half is carried by free paths of over 1.8 nm, in modes that hold 0.91% of the heat capacity. Half is carried by phonons that are faster than 1.3 km/s, and half by those that live longer than 1.2 ps. These medians follow whichever modes still carry the heat, so more scattering can raise them.", "By frequency, in steps of 25 cm⁻¹ from zero, the shares of the heat are 43, 26, 12, 4, 4, 0, 0, 2, 3 and 2%, with 3% above 250. By branch, counted from the lowest at each wavevector, the first 6 carry 17, 14, 6, 5, 25 and 4%, and the other 18 together 30%.", "These are the 8 modes with the largest shares of the heat on this mesh of 1,210 wavevectors, each with its number of equivalent wavevectors, its frequency, speed and lifetime, and their joint share: branch 5 at q = (0, 0, 1/5), ×2, 21 cm⁻¹, 3.5 km/s, 20 ps, 11.5%; branch 5 at q = (1/11, 0, 1/5), ×8, 28 cm⁻¹, 3.3 km/s, 2.8 ps, 4.6%; branch 5 at q = (1/11, 1/11, 0), ×4, 28 cm⁻¹, 3.4 km/s, 5.0 ps, 4.2%; branch 1 at q = (1/11, 0, 1/5), ×8, 9 cm⁻¹, 1.1 km/s, 21 ps, 4.0%; branch 1 at q = (0, 0, 1/5), ×2, 10 cm⁻¹, 1.6 km/s, 21 ps, 2.7%; branch 2 at q = (0, 0, 1/5), ×2, 10 cm⁻¹, 1.6 km/s, 21 ps, 2.7%; branch 2 at q = (1/11, 0, 0), ×4, 9 cm⁻¹, 1.7 km/s, 9.2 ps, 2.1%; branch 1 at q = (1/11, 1/11, 1/5), ×8, 12 cm⁻¹, 1.3 km/s, 9.0 ps, 2.0%. The modes nearest Γ also stand for the longer waves that the mesh misses, so their shares, and those of the lowest frequencies, depend on the mesh. The four-phonon rates are sampled at random, so the lifetime and share of a mode that is scattered mostly that way can be far off.", "It would be 54% higher without four-phonon scattering, the same with one isotope of each element, and the same by relaxation times, which treat every collision as resisting the flow. Tunnelling between modes gives 52% of it, or 0.16 W/(m K), which is left out of the shares of the heat above. Our own correction for the longest sound waves, which phono3py's mesh samples poorly, gives 8% of the conductivity. In grains of 100 nm, whose walls scatter every phonon, it is 0.29 W/(m K), or 94% as much. Of the heat in those grains, tunnelling aside, half is carried below 28 cm⁻¹ and nine tenths below 190, and the lowest three branches carry 37%. With the bulk crystal's tunnelling, the conductivity within such a grain is 0.29 W/(m K) along a, 0.29 along b and 0.30 along c. Tunnelling isn't calculated again for the mean values without four-phonon scattering, with one isotope of each element and in grains, but is held at 0.16 W/(m K).", "By the fitted force constants, the lowest optical mode at Γ is 17 cm⁻¹, moving the atoms mostly perpendicular to c, with 86% of its kinetic energy on Ag (44% on Ag2 and 42% on Ag1) and 13% on S; and the lowest mode of the waves that double the cell, at q = (1/2, 0, 1/2), is 21 cm⁻¹, with 85% of its kinetic energy on Ag (57% on Ag2 and 28% on Ag1) and 14% on S. Under 40 cm⁻¹ the fit can be off by tens of cm⁻¹, and can hide a weak instability.", "At 300 K its phonons are strongly damped. Heat then also shifts their frequencies, which is left out, and can change the value by a third or more.", "A separate calculation of its harmonic spectrum, by frozen waves, found no imaginary mode at its own wavevectors."]}, "run_times": {"this_property": ["Drawing of randomly displaced supercells: 1 s on 4 vCPUs (AMD EPYC).", "r²SCAN single point, 144 runs: from 10 s (24 atoms, 32 k-points) to 54 s (40 atoms, 60 k-points) on 16 vCPUs (AMD EPYC), summing to 51 min.", "r²SCAN DFPT permittivity and Born charges with their ground state (8 atoms, 200 k-points, further k-points of its own for the field's response): 26 s on 16 vCPUs (AMD EPYC).", "phono3py and FourPhonon, phonon Boltzmann transport with three-phonon scattering and randomly sampled four-phonon processes, after a fit of force constants to given forces (8 atoms, 1,210 three-phonon q-points): 3.1 min on 16 vCPUs (Intel Xeon).", "Together these used 15 vCPU-hours."]}}